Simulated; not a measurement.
{"material": "P4₂/nmc Nb₄O₅(101) on P-31c Ti₃O(10-11)", "family": "joints between two conductors", "design": {"substrate": "Ti3O", "film": "Nb4O5", "fit": 1}, "method": "One abrupt interface between two stoichiometric slabs in vacuum, at 0 K, with the film strained to the substrate. Indices are on the axes of each space group's standard setting. Each crystal was relaxed beforehand in r²SCAN+rVV10 in VASP. The learned potential PET-MAD ranked its faces and endings, and with D3 chose the arrangement, and but for magnetic metals and some other magnets set the film's thinning and inner displacements and each slab's far face, which DFT holds as they are. r²SCAN+rVV10 in our DFT code (PAW, 480 eV, dipole correction) relaxed up to 6 Å on each side of the interface, and the same atoms of each slab alone, for up to three pairs of endings. The values are those of the pair with the highest work of separation less the cost of its two cuts, which is the potential's less what the bare slabs gain in DFT.", "check_against_measurements": {"summary": "The works were compared with published values for 30 pairs. The 6 pairs of solid elements, whose values rest on estimated surface energies, were 0.27 J/m² off (root mean square), but the 24 of a metal on a carbide, nitride or boride, mostly measured as liquid drops and then raised by 28% (the median by which the solid metals' calculated surface energies exceed their liquids' measured surface tensions), were 1.3 J/m² too high on average, and their differences hardly beat predicting none (1.15 against 1.26 J/m²). The work functions of 41 faces, nearly all of elements, were 0.31 eV off, and 0.11 eV too low on average. Works between other compounds, and the distance, are unchecked. About a fifth of the library was added after this comparison: most of its magnets, ordered alloys and semimetals, every crystal of over 24 atoms, and those with Pr, Nd or a noble gas.", "properties": {"work of separation": {"bar": "missed, with an error in a change of 1.18 J/m², against a bar of 0.45 and 1.44 for predicting no change", "least_change_taken_as_resolved": "1.45 J/m²"}, "contact potential": {"bar": "missed, with an error in a change of 0.41 eV, against a bar of 0.30 and 0.82 for predicting no change", "least_change_taken_as_resolved": "0.45 eV"}}}, "warnings": ["Nothing tests how far the two crystals would react in time, or whether this interface could be grown. Other faces, endings or oxygen contents can give very different values."], "caution": "Some of these results are doubtful; see the notes after them.", "substrate": {"formula": "Ti3O", "space_group": "P-31c", "lattice_lengths_A": [5.127, 5.127, 9.462], "face": "(10-11)", "cells_in_the_ending": 1, "outer_planes_before_relaxing": "Ti, Ti₂ at 0.5 Å, Ti₂O at 1.2 Å, Ti₂O at 1.9 Å (the cut goes through a plane of Ti₂, and leaves it partly filled, with Ti)", "on_the_relaxed_bare_face": "each element's outermost atom lies at a depth of 0.0 Å for Ti and 0.9 Å for O", "bare_work_function_eV": 3.52}, "film": {"formula": "Nb4O5", "space_group": "P4_2/nmc", "lattice_lengths_A": [6.645, 6.645, 4.8], "face": "(101)", "cells_in_the_ending": 1, "outer_planes_before_relaxing": "O, Nb at 0.4 Å, Nb₂ at 0.8 Å, O₄ at 1.1 Å (the cut goes through a plane of O₂, and leaves it partly filled, with O)", "on_the_relaxed_bare_face": "each element's outermost atom lies at a depth of 0.0 Å for O and 1.2 Å for Nb", "note": "The lattice lengths are the unstrained crystal's, and the bare levels the strained film's.", "bare_work_function_eV": 4.09}, "fit": "2 cells of Nb₄O₅(101) on 2 of Ti₃O(10-11), with [11-1] along [1-210], in 107.2 Å² and 204 atoms; the film is strained by +2.2% and −3.7% in the plane and +0.8% along its normal", "values": {"work_of_separation_J_per_m2": 3.68, "shortest_distance_across_A": 1.94, "contact_potential_eV": 0.58}, "standard_errors": {"work_of_separation_J_per_m2": 0.1, "contact_potential_eV": 0.07, "shortest_distance_across_A": 0.01}, "definitions": {"work_of_separation_J_per_m2": "The energy to part the interface into two relaxed slabs, with the film still strained.", "shortest_distance_across_A": "The shortest distance between an atom of the substrate and one of the film.", "contact_potential_eV": "The film's work function less the substrate's, on the bare faces that join.", "standard_errors": "Rough allowances for tied endings, a field in a slab, charge in r²SCAN's bands or a semimetal's gap on the k-mesh. They aren't statistical, and leave out the method's own error."}, "search": ["the learned potential PET-MAD, with D3's dispersion, relaxed 96 placings of 6 pairs of endings, and has a work of separation of 3.98 J/m² for this one", "Ti₃O ends, before relaxing and in one cell of its face, in Ti, Ti₂ at 0.5 Å, Ti₂O at 1.2 Å, Ti₂O at 1.9 Å (the cut goes through a plane of Ti₂, and leaves it partly filled, with Ti)", "Nb₄O₅ ends, before relaxing and in one cell of its face, in O, Nb at 0.4 Å, Nb₂ at 0.8 Å, O₄ at 1.1 Å (the cut goes through a plane of O₂, and leaves it partly filled, with O)"], "other_endings": ["in the same DFT with Ti₃O ending in Ti₂, Ti₂O at 0.8 Å, Ti₂O at 1.5 Å, Ti₂O at 2.1 Å, which ranks 0.08 J/m² behind: contact potential +0.71 eV and work of separation 3.48 J/m², with a bare work function of 3.38 eV for Ti₃O and O–Ti nearest across (its joined cell's furthest atom, of O, moved 1.77 Å; less sure, for a rearranged joined cell, a rearranged bare slab and the start of a reaction or of mixing)", "in the same DFT with Nb₄O₅ ending in Nb, O₄ at 0.8 Å, Nb₂ at 1.1 Å, Nb at 1.6 Å (the cut goes through a plane of Nb₂, and leaves it partly filled, with Nb), which ranks 0.26 J/m² behind: contact potential −0.23 eV and work of separation 3.66 J/m², with a bare work function of 3.29 eV for Nb₄O₅ and O–Ti nearest across (its joined cell's furthest atom, of O, moved 1.17 Å)", "another pair of endings ties with the first, in this ranking or in the potential's alone, so its values could have come first"], "bonding": "shortest distance across 1.94 Å (O–Ti, the film's atom first); contacts within 1.17 times their covalent radii and 0.7 Å of both atoms' shortest: O–Ti 13.1 per nm² at 1.94–2.20 Å, Nb–Ti 6.5 per nm² at 2.54–3.10 Å", "structure": {"cell_A": [[-10.254, 0.0, 0.0], [-2.563, -10.452, 0.0], [0.0, 0.0, 38.4]], "symbols": "Ti Ti O Ti Ti O Ti Ti O Ti Ti O Ti Ti Ti Ti Ti Ti O Ti Ti O Ti Ti O Ti Ti O Ti Ti Ti Ti Ti Ti O Ti Ti O Ti Ti O Ti Ti O Ti Ti Ti Ti Ti Ti O Ti Ti O Ti Ti O Ti Ti O Ti Ti Ti Ti Ti Ti O Ti Ti O Ti Ti O Ti Ti O Ti Ti Ti Ti Ti Ti O Ti Ti O Ti Ti O Ti Ti O Ti Ti Ti Ti O Nb Nb Nb O O O O Nb Nb O O O O Nb Nb Nb O O Nb Nb Nb O O O O Nb Nb O O O O Nb Nb Nb O O Nb Nb Nb O O O O Nb Nb O O O O Nb Nb Nb O O Nb Nb Nb O O O O Nb Nb O O O O Nb Nb Nb O O Nb Nb Nb O O O O Nb Nb O O O O Nb Nb Nb O O Nb Nb Nb O O O O Nb Nb O O O O Nb Nb Nb O", "substrate_atoms": 96, "positions_from_the_learned_potential_A": [[-4.11, -6.75, 7.36], [-8.59, -4.02, 7.65], [-7.64, -7.73, 7.71], [-9.25, -1.21, 8.01], [-6.14, -8.86, 8.26], [-7.64, -2.33, 8.24], [-6.83, -6.01, 8.5], [-5.98, -3.34, 8.88], [-5.14, -7.19, 9.01], [-6.85, -0.56, 9.16], [-3.47, -8.36, 9.49], [-5.12, -1.63, 9.7], [-4.31, -5.44, 9.85], [-8.55, -2.78, 10.2], [-6.86, -10.31, 10.48], [-5.96, -7.66, 10.87], [-6.82, -4.76, 11.17], [-5.94, -2.13, 11.54], [-5.14, -5.91, 11.7], [-4.26, -9.68, 11.84], [-3.43, -7.04, 12.24], [-5.13, -0.37, 12.35], [-4.26, -4.16, 12.46], [-8.56, -1.5, 12.9], [-7.69, -5.29, 13.01], [-6.82, -9.07, 13.13], [-6.0, -6.43, 13.53], [-5.12, -10.19, 13.68], [-6.87, -3.52, 13.77], [-5.99, -0.85, 14.2], [-4.31, -8.43, 14.52], [-8.55, -5.8, 14.87], [-9.46, -2.91, 15.11], [-8.56, -0.21, 15.52], [-7.76, -4.03, 15.61], [-6.86, -7.81, 15.78], [-6.02, -5.11, 16.19], [-5.16, -8.92, 16.4], [-6.86, -2.29, 16.3], [-3.51, -10.13, 17.18], [-5.13, -3.34, 16.99], [-4.35, -7.15, 17.15], [-8.59, -4.38, 17.48], [-7.8, -8.35, 17.61], [-9.23, -1.64, 17.67], [-6.15, -9.32, 18.19], [-7.12, -6.59, 18.35], [-6.23, -3.3, 18.69], [-9.23, -6.75, 7.36], [-3.46, -4.02, 7.65], [-2.51, -7.73, 7.71], [-4.12, -1.21, 8.01], [-11.27, -8.86, 8.26], [-2.51, -2.33, 8.24], [-1.7, -6.01, 8.5], [-0.86, -3.34, 8.88], [-10.27, -7.19, 9.01], [-1.72, -0.56, 9.16], [-8.6, -8.36, 9.49], [-10.25, -1.63, 9.7], [-9.44, -5.44, 9.85], [-3.43, -2.78, 10.2], [-11.99, -10.31, 10.48], [-11.09, -7.66, 10.87], [-1.69, -4.76, 11.17], [-0.82, -2.13, 11.54], [-10.27, -5.91, 11.7], [-9.38, -9.68, 11.84], [-8.56, -7.04, 12.24], [-10.25, -0.37, 12.35], [-9.38, -4.16, 12.46], [-3.43, -1.5, 12.9], [-2.56, -5.29, 13.01], [-11.95, -9.07, 13.13], [-11.12, -6.41, 13.57], [-10.27, -10.2, 13.67], [-1.75, -3.53, 13.81], [-0.87, -0.88, 14.21], [-9.46, -8.44, 14.49], [-3.41, -5.76, 14.95], [-4.28, -2.88, 15.12], [-3.41, -0.2, 15.53], [-2.62, -4.01, 15.7], [-12.02, -7.8, 15.83], [-11.26, -5.11, 16.42], [-10.34, -8.93, 16.37], [-1.75, -2.3, 16.42], [-8.68, -10.09, 16.98], [-10.32, -3.33, 17.01], [-9.43, -7.22, 17.05], [-3.66, -4.48, 17.98], [-2.6, -8.28, 17.6], [-4.23, -1.57, 17.64], [-11.22, -9.3, 18.25], [-2.01, -6.58, 18.59], [-0.94, -3.45, 18.93], [-8.87, -9.93, 31.04], [-0.87, -3.42, 30.39], [-10.36, -8.76, 30.07], [-1.79, -6.49, 30.08], [-3.56, -7.37, 30.03], [-6.49, -10.36, 29.94], [-2.31, -2.2, 29.98], [-11.6, -10.32, 29.96], [-9.19, -1.74, 29.05], [-2.8, -9.1, 29.07], [-4.68, -8.83, 28.22], [-1.78, -5.91, 28.2], [-9.81, -8.87, 28.17], [-0.54, -0.6, 28.24], [-1.72, -2.3, 27.94], [-6.51, -9.74, 27.93], [-11.47, -7.82, 27.42], [-8.5, -1.22, 27.17], [-3.34, -1.18, 27.09], [-9.32, -10.25, 26.67], [-10.1, -0.03, 26.25], [-3.98, -8.34, 26.24], [-5.81, -9.2, 25.98], [-2.34, -6.93, 25.94], [-10.98, -9.2, 25.95], [-1.0, -1.74, 25.97], [-1.25, -3.65, 25.12], [-2.56, -0.56, 25.11], [-10.81, -5.47, 24.28], [-4.04, -7.73, 24.28], [-9.48, -0.24, 24.27], [-9.19, -7.7, 24.24], [-10.37, -9.4, 23.95], [-2.4, -6.34, 23.98], [-3.44, -9.63, 23.51], [-10.71, -3.0, 23.19], [-12.03, -8.28, 23.1], [-9.0, -1.59, 22.78], [-2.05, -1.85, 22.36], [-6.25, -10.12, 22.25], [-1.64, -5.87, 22.07], [-4.58, -8.75, 22.01], [-0.41, -0.54, 22.03], [-9.63, -8.85, 21.97], [-7.38, -0.35, 21.13], [-11.15, -7.65, 21.19], [-2.74, -7.32, 20.25], [-6.31, -9.43, 20.19], [-1.42, -2.17, 20.34], [-11.39, -9.56, 20.2], [-10.16, -0.71, 19.99], [-4.67, -7.91, 20.12], [-2.94, -0.92, 19.8], [-4.17, -9.86, 19.0], [-2.46, -4.71, 31.04], [-7.28, -8.65, 30.39], [-3.95, -3.53, 30.07], [-5.63, -1.26, 30.08], [-7.41, -2.14, 30.03], [-10.33, -5.13, 29.94], [-8.72, -7.43, 29.98], [-5.19, -5.1, 29.96], [-5.34, -6.97, 29.05], [-6.64, -3.87, 29.07], [-8.53, -3.6, 28.22], [-5.63, -0.68, 28.2], [-3.4, -3.64, 28.17], [-6.95, -5.82, 28.24], [-8.13, -7.53, 27.94], [-10.36, -4.51, 27.93], [-5.06, -2.59, 27.42], [-4.65, -6.44, 27.17], [-9.75, -6.41, 27.09], [-2.91, -5.03, 26.67], [-6.25, -5.26, 26.25], [-7.83, -3.11, 26.24], [-9.66, -3.97, 25.98], [-6.19, -1.71, 25.94], [-4.57, -3.97, 25.95], [-7.41, -6.96, 25.97], [-7.66, -8.87, 25.12], [-8.97, -5.79, 25.11], [-4.39, -0.21, 24.22], [-7.9, -2.46, 24.29], [-5.64, -5.48, 24.29], [-2.82, -2.46, 24.27], [-3.99, -4.17, 23.95], [-6.22, -1.11, 23.96], [-7.29, -4.37, 23.58], [-6.81, -8.2, 23.18], [-5.6, -3.02, 23.12], [-5.16, -6.86, 22.83], [-8.47, -7.09, 22.25], [-10.07, -4.94, 22.38], [-5.53, -0.61, 21.99], [-8.46, -3.55, 22.09], [-6.83, -5.78, 22.16], [-3.25, -3.55, 21.98], [-3.34, -5.41, 21.06], [-4.72, -2.36, 21.09], [-6.68, -2.2, 20.32], [-10.25, -4.28, 20.4], [-7.88, -7.02, 20.19], [-4.66, -4.18, 19.81], [-5.98, -5.65, 20.37], [-8.59, -2.92, 20.14], [-9.65, -6.12, 19.66], [-7.63, -4.68, 19.24]], "relaxed_positions_A": [[-4.11, -6.75, 7.36], [-8.59, -4.02, 7.65], [-7.64, -7.73, 7.71], [-9.25, -1.21, 8.01], [-6.14, -8.86, 8.26], [-7.64, -2.33, 8.24], [-6.83, -6.01, 8.5], [-5.98, -3.34, 8.88], [-5.14, -7.19, 9.01], [-6.85, -0.56, 9.16], [-3.47, -8.36, 9.49], [-5.12, -1.63, 9.7], [-4.31, -5.44, 9.85], [-8.55, -2.78, 10.2], [-6.86, -10.31, 10.48], [-5.96, -7.66, 10.87], [-6.82, -4.76, 11.17], [-5.94, -2.13, 11.54], [-5.14, -5.91, 11.7], [-4.26, -9.68, 11.84], [-3.43, -7.04, 12.24], [-5.13, -0.37, 12.35], [-4.26, -4.16, 12.46], [-8.56, -1.5, 12.9], [-7.69, -5.29, 13.01], [-6.82, -9.07, 13.13], [-6.0, -6.42, 13.53], [-5.12, -10.19, 13.69], [-6.88, -3.52, 13.78], [-5.99, -0.85, 14.21], [-4.31, -8.43, 14.52], [-8.54, -5.8, 14.89], [-9.45, -2.93, 15.11], [-8.59, -0.19, 15.53], [-7.75, -4.03, 15.62], [-6.88, -7.83, 15.76], [-6.03, -5.09, 16.24], [-5.18, -8.92, 16.42], [-6.87, -2.29, 16.32], [-3.51, -10.1, 17.2], [-5.14, -3.36, 16.98], [-4.36, -7.16, 17.15], [-8.59, -4.4, 17.5], [-7.78, -8.38, 17.6], [-9.25, -1.68, 17.68], [-6.14, -9.35, 18.22], [-7.09, -6.6, 18.29], [-6.22, -3.25, 18.72], [-9.23, -6.75, 7.36], [-3.46, -4.02, 7.65], [-2.51, -7.73, 7.71], [-4.12, -1.21, 8.01], [-11.27, -8.86, 8.26], [-2.51, -2.33, 8.24], [-1.7, -6.01, 8.5], [-0.86, -3.34, 8.88], [-10.27, -7.19, 9.01], [-1.72, -0.56, 9.16], [-8.6, -8.36, 9.49], [-10.25, -1.63, 9.7], [-9.44, -5.44, 9.85], [-3.43, -2.78, 10.2], [-11.99, -10.31, 10.48], [-11.09, -7.66, 10.87], [-1.69, -4.76, 11.17], [-0.82, -2.13, 11.54], [-10.27, -5.91, 11.7], [-9.38, -9.68, 11.84], [-8.56, -7.04, 12.24], [-10.25, -0.37, 12.35], [-9.38, -4.16, 12.46], [-3.43, -1.5, 12.9], [-2.56, -5.29, 13.01], [-11.95, -9.07, 13.13], [-11.12, -6.4, 13.57], [-10.27, -10.2, 13.68], [-1.75, -3.51, 13.8], [-0.87, -0.88, 14.21], [-9.49, -8.44, 14.5], [-3.41, -5.76, 14.95], [-4.28, -2.9, 15.13], [-3.4, -0.21, 15.53], [-2.58, -4.0, 15.62], [-12.02, -7.78, 15.86], [-11.27, -5.1, 16.43], [-10.35, -8.93, 16.4], [-1.76, -2.3, 16.43], [-8.7, -10.07, 17.02], [-10.32, -3.34, 17.01], [-9.47, -7.21, 17.08], [-3.72, -4.44, 18.13], [-2.6, -8.27, 17.66], [-4.25, -1.6, 17.59], [-11.24, -9.35, 18.28], [-1.97, -6.56, 18.62], [-0.97, -3.47, 18.97], [-8.9, -9.95, 31.08], [-0.9, -3.44, 30.42], [-10.39, -8.77, 30.1], [-1.81, -6.5, 30.11], [-3.59, -7.38, 30.06], [-6.51, -10.37, 29.97], [-2.34, -2.22, 30.01], [-11.63, -10.34, 29.99], [-9.21, -1.76, 29.08], [-2.82, -9.12, 29.1], [-4.71, -8.84, 28.26], [-1.81, -5.93, 28.23], [-9.84, -8.88, 28.2], [-0.57, -0.61, 28.28], [-1.75, -2.32, 27.97], [-6.54, -9.75, 27.97], [-11.5, -7.84, 27.46], [-8.53, -1.23, 27.21], [-3.37, -1.2, 27.12], [-9.35, -10.27, 26.7], [-10.13, -0.05, 26.29], [-4.01, -8.35, 26.27], [-5.84, -9.21, 26.01], [-2.37, -6.95, 25.98], [-11.01, -9.21, 25.99], [-1.03, -1.75, 26.0], [-1.28, -3.66, 25.16], [-2.59, -0.58, 25.14], [-10.84, -5.48, 24.31], [-4.07, -7.75, 24.31], [-9.52, -0.26, 24.29], [-9.21, -7.72, 24.27], [-10.4, -9.42, 23.98], [-2.43, -6.36, 23.99], [-3.47, -9.65, 23.54], [-10.72, -3.01, 23.22], [-12.05, -8.28, 23.09], [-9.01, -1.6, 22.8], [-2.07, -1.87, 22.37], [-6.26, -10.11, 22.28], [-1.63, -5.87, 22.09], [-4.57, -8.8, 22.02], [-0.41, -0.55, 22.06], [-9.64, -8.87, 21.98], [-7.37, -0.35, 21.16], [-11.17, -7.69, 21.2], [-2.74, -7.32, 20.31], [-6.33, -9.47, 20.22], [-1.45, -2.18, 20.37], [-11.46, -9.58, 20.25], [-10.2, -0.74, 20.03], [-4.68, -7.88, 20.16], [-3.01, -0.97, 19.8], [-4.21, -9.9, 19.02], [-2.49, -4.72, 31.08], [-7.31, -8.66, 30.42], [-3.98, -3.55, 30.1], [-5.66, -1.28, 30.11], [-7.43, -2.16, 30.06], [-10.36, -5.15, 29.97], [-8.75, -7.44, 30.01], [-5.22, -5.11, 29.99], [-5.37, -6.98, 29.08], [-6.67, -3.89, 29.1], [-8.56, -3.62, 28.26], [-5.65, -0.7, 28.23], [-3.43, -3.65, 28.2], [-6.98, -5.84, 28.28], [-8.16, -7.54, 27.97], [-10.38, -4.53, 27.97], [-5.09, -2.61, 27.46], [-4.68, -6.46, 27.21], [-9.78, -6.42, 27.12], [-2.94, -5.04, 26.7], [-6.28, -5.27, 26.29], [-7.85, -3.13, 26.27], [-9.68, -3.99, 26.01], [-6.21, -1.72, 25.98], [-4.6, -3.99, 25.99], [-7.44, -6.98, 26.0], [-7.69, -8.89, 25.16], [-8.99, -5.8, 25.14], [-4.41, -0.22, 24.25], [-7.93, -2.48, 24.32], [-5.67, -5.49, 24.31], [-2.84, -2.48, 24.3], [-4.01, -4.19, 24.0], [-6.26, -1.11, 23.99], [-7.32, -4.39, 23.61], [-6.83, -8.23, 23.21], [-5.61, -3.03, 23.1], [-5.19, -6.88, 22.86], [-8.49, -7.12, 22.25], [-10.07, -4.93, 22.43], [-5.54, -0.6, 22.04], [-8.45, -3.57, 22.09], [-6.87, -5.81, 22.21], [-3.25, -3.57, 22.04], [-3.36, -5.43, 21.12], [-4.76, -2.36, 21.18], [-6.69, -2.21, 20.38], [-10.26, -4.28, 20.45], [-7.87, -7.05, 20.2], [-4.73, -4.21, 19.95], [-6.03, -5.71, 20.42], [-8.58, -2.91, 20.14], [-9.62, -6.11, 19.68], [-7.61, -4.7, 19.26]], "largest_force_eV_per_A": 0.072}, "notes_on_the_results": {"warnings": ["The crystals have begun to react or mix, and the values include that. These atoms have lost at least half of their shortest bonds to their own crystal, and are bonded to the other: 1 Ti of Ti₃O (from O to O).", "Alone, the slab of Nb₄O₅ has rearranged, moving an atom of O by 1.2 Å. Its bare levels are that slab's, and the work is measured against it."]}, "run_times": ["structure search with the learned potential PET-MAD and D3 (204 atoms): 1,067 s on 16 vCPUs (AMD EPYC).", "r²SCAN+rVV10 relaxation of a slab in our DFT code, 8 runs (96 to 204 atoms): 74 to 2,155 s each on 16 vCPUs (AMD EPYC, Intel Xeon).", "r²SCAN+rVV10 single point of a slab in our DFT code, 3 runs (204 atoms): 402 to 792 s each on 60 vCPUs (Intel Xeon).", "r²SCAN+rVV10 single point of a slab in our DFT code, 4 runs (96 to 108 atoms): 112 to 169 s each on 16 vCPUs (AMD EPYC)."]}